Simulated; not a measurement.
{"formula": "SrPt(BO3)2", "space_group": "R-3", "property": "spin–orbit splittings at the band edges", "method": {"name": "r²SCAN with spin–orbit coupling", "program": "dft", "known_error": "In our tests on 11 semiconductors with no atom heavier than tellurium, r²SCAN's split-off energies were typically 5% under the measured ones (in Carrier and Wei, arXiv:cond-mat/0403409), while its gaps are usually too narrow, and its spin splittings have had only one test against measurement (Sakano et al., arXiv:1205.3005)."}, "notes": ["The bands, and so the gap, were made self-consistent with spin–orbit coupling, with no atom moved.", "The crystal has an inversion, which with time reversal keeps every level twofold, so no band's spins are split.", "Coordinates of k are in the reciprocal axes of the conventional cell.", "The remaining notes are on the crystal's structure and ground state.", "In our tests on compounds of Rh, Ir, Pd, Pt or Au with oxygen or a halogen, the gap in r²SCAN was typically 30 to 50% narrower than HSE06's, which may itself be too wide."], "structure": {"cell": {"a": 4.86, "c": 16.907}, "sites": [["Sr", "3a", 0, 0, 0], ["Pt", "3b", 0, 0, 0.5], ["B", "6c", 0, 0, 0.23], ["O", "18f", 0.0338, 0.405, 0.9023]], "relaxed_in": "r²SCAN", "starting_structure": "a calculated one, made by putting other elements into a structure from the Materials Project or the Crystallography Open Database and relaxing it with the learned potential PET-OMat"}, "values": {"r²SCAN_gap_without_the_coupling_eV": 2.71, "r²SCAN_gap_with_the_coupling_eV": 2.67, "valence_top_at": "zone-boundary point k = (0.5, 0, 0.5)", "conduction_bottom_at": "zone-boundary point k = (0, 0.5, 1)", "valence_spin_splitting_meV": 0, "valence_spin_splitting_coefficient_α_eV_Å": 0, "conduction_spin_splitting_meV": 0, "conduction_spin_splitting_coefficient_α_eV_Å": 0}, "ground_state": {"method": "r²SCAN", "program": "dft", "energy_above_hull_meV_per_atom": 17, "magnetic_order": "none"}, "notes_on_the_results": {"notes": ["Without the coupling, neither edge is a threefold level that lies clear of the other bands, so no split-off energy is given."]}, "run_times": {"this_property": ["r²SCAN+SOC single point with band energies (10 atoms, 81 k-points, with a search for the band edges over many further k-points): 9 s on 16 vCPUs (AMD EPYC)."]}}